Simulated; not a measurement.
{"formula": "Sc3RuC4", "space_group": "C2/m", "property": "surface energy and work function", "of": {"face": "(2 0 -1)", "termination": "half a plane of Sc, with 2 C at 0.30 Å, Sc at 1.11 Å and Ru at 1.37 Å beneath it as cut"}, "method": {"name": "r²SCAN on a slab", "program": "dft", "known_error": "In our r²SCAN tests, work functions were 0.2 eV too low on average and up to 0.7 (37 faces of 16 crystals), and five elements' mean surface energies within 21% of measurement; compounds' are untested."}, "notes": ["The surface stress is rough: in our test on one face of a metal, it went from 0.8 to 1.9 N/m with the mesh and the thickness.", "The cut leaves half of one plane on each side, and a face that ends in a whole plane can have very different values.", "The slab is bare and stoichiometric. A learned potential (PET-OMat) chose its cut and starting positions, from which r²SCAN relaxed it. A reconstruction may have been missed, and no other thickness was tried."], "structure": {"cell": {"a": 12.803, "b": 4.471, "c": 6.678, "beta": 105.13}, "sites": [["Sc", "2a", 0, 0, 0], ["Sc", "2c", 0, 0, 0.5], ["Sc", "4i", 0.3094, 0, 0.4044], ["Sc", "4i", 0.3113, 0, 0.9061], ["Ru", "4i", 0.4997, 0, 0.2641], ["C", "8j", 0.1285, 0.1596, 0.315], ["C", "8j", 0.1294, 0.1592, 0.8138]], "relaxed_in": "r²SCAN", "starting_structure": "a measured one from the Crystallography Open Database", "slab": {"atoms": 64, "thickness_A": 10.4, "surface_cell": {"a": 8.26, "b": 8.94, "gamma": 105.7}}}, "values": {"surface_energy_J_per_m2": 2.3, "work_function_eV": 3.69, "tensile_surface_stress_averaged_over_directions_N_per_m": 0.7, "outer_atoms_move_out_from_slab_middle_A": {"Sc": -0.14}}, "ground_state": {"method": "r²SCAN", "program": "dft", "energy_above_hull_meV_per_atom": 0, "magnetic_order": "none"}, "notes_on_the_results": {"notes": ["The cut breaks 33.7 Sc–C (2.35 to 2.42 Å), 19.7 Sc–Sc (3.15 to 3.34 Å) and 11.2 Sc–Ru (2.85 to 2.93 Å) bonds per nm², for the two new faces together.", "Another cut of this face gives 2.35 J/m², as the mean of its two sides.", "Another cut of this face gives 2.3 J/m²."]}, "run_times": {"this_property": ["The learned potential PET-OMat, first guess at the structure, which DFT may not use (16 atoms): 11 s on 4 vCPUs (AMD EPYC).", "The learned potential PET-OMat, screening and relaxations of candidate slabs, 3 runs (at most 112 atoms): from 2.1 min (1 face) to 9.5 min (16 faces) on 16 vCPUs (AMD EPYC), summing to 14 min.", "r²SCAN relaxation in a fixed cell, 6 runs (cell with vacuum): from 36 s (32 atoms, 54 k-points, 6 steps) to 2.5 min (64 atoms, 25 k-points, 9 steps) on 16 vCPUs (AMD EPYC), summing to 10 min.", "r²SCAN single point, 11 runs: from 33 s (32 atoms, 117 k-points, cell with vacuum) to 98 s (64 atoms, 49 k-points, cell with vacuum) on 16 vCPUs (AMD EPYC), summing to 12 min.", "Together these used 9.6 vCPU-hours.", "These runs were for 6 cuts of its faces together."]}}